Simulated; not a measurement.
{"formula": "Ca3MgCu3", "space_group": "Cmcm", "property": "electric field gradients and quadrupole couplings", "method": {"name": "r²SCAN", "program": "dft", "known_error": "In our tests on 74 crystals, 83 quadrupole couplings of various elements lay typically 10% from the measured ones, and within 25% four times in five, though small ones can be far off."}, "notes": ["The gradients are for atoms at rest. Vzz is the tensor's principal value of largest size. A coupling is the size of eQVzz/h, for the isotope's tabulated quadrupole moment Q (Stone, IAEA, INDC(NDS)-0833, 2021). A site's number counts its element's sites in the structure's order."], "caution": "Some of these results are doubtful; see the notes after them.", "structure": {"cell": {"a": 4.284, "b": 10.739, "c": 14.099}, "sites": [["Ca", "4c", 0, 0.0084, 0.25], ["Ca", "8f", 0, 0.2926, 0.1061], ["Mg", "4a", 0, 0, 0], ["Cu", "4c", 0, 0.7026, 0.25], ["Cu", "8f", 0, 0.4134, 0.5998]], "relaxed_in": "r²SCAN", "starting_structure": "a calculated one from the Alexandria database"}, "values": {"sites": {"Ca1": {"Vzz_1e21_V_per_m2": 1.06, "asymmetry": 0.56, "isotope": "43Ca", "quadrupole_coupling_size_MHz": 1.04, "highest_NQR_line_MHz": 0.216}, "Ca2": {"Vzz_1e21_V_per_m2": 1.31, "asymmetry": 0.42, "isotope": "43Ca", "quadrupole_coupling_size_MHz": 1.29, "highest_NQR_line_MHz": 0.272}, "Mg": {"Vzz_1e21_V_per_m2": 1.5, "asymmetry": 0.01, "isotope": "25Mg", "quadrupole_coupling_size_MHz": 7.23, "highest_NQR_line_MHz": 2.17}, "Cu1": {"Vzz_1e21_V_per_m2": -3.59, "asymmetry": 1.0, "isotope": "63Cu", "quadrupole_coupling_size_MHz": 19.1, "highest_NQR_line_MHz": 11.0}, "Cu2": {"Vzz_1e21_V_per_m2": -2.41, "asymmetry": 0.82, "Vzz_axis": "towards a neighbouring Cu", "isotope": "63Cu", "quadrupole_coupling_size_MHz": 12.8, "highest_NQR_line_MHz": 7.08}}}, "ground_state": {"method": "r²SCAN", "program": "dft", "energy_above_hull_meV_per_atom": 18, "magnetic_order": "none"}, "notes_on_the_results": {"notes": ["By Löwdin's projections, Cu1's d orbitals hold 9.78 electrons, and dxy + dx²−y² − (dxz + dyz)/2 − dz² is +0.01, with z along the axis of Vzz; Cu2's d orbitals hold 9.81 electrons, and dxy + dx²−y² − (dxz + dyz)/2 − dz² is 0.00, with z along the axis of Vzz. These counts move charge from anions to cations, so they compare only between sites with like neighbours, and to about 0.03 electron. A positive imbalance makes Vzz more positive, but uneven p orbitals, which aren't counted, often outweigh it.", "At Ca1, Ca2 and Mg, a coarser mesh of k-points may change the gradient by up to a quarter, or by 0.04 × 10²¹ V/m² where it is small.", "Where the asymmetry is near 1, Vzz's sign and axis say little."]}, "run_times": {"this_property": ["r²SCAN single point with electric field gradients, 2 runs (14 atoms): 15 s (288 k-points) and 27 s (648 k-points) on 16 vCPUs (AMD EPYC).", "r²SCAN single point (14 atoms, 288 k-points): 15 s on 16 vCPUs (AMD EPYC).", "Together these used 15 vCPU-minutes."]}}